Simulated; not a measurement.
{"material": "amorphous SiO₂/largely crystalline HfO₂ with an oxide layer of 75% Zr and 25% P", "family": "dipole layers between amorphous silica and largely crystalline hafnia", "design": {"dopant": "P", "codopant": "Zr", "share": 75}, "added_cations_1e14_per_cm2": {"P": 1.81, "Zr": 5.44}, "method": "Learned potentials made this structure. NEP89 quenched the two films, and PET-MAD relaxed them, and then, with every mass set to 25 u, melted the middle of the stack at 5000 K, held it at 3200 K for 4.5 ps, cooled it to 1400 K in 9 ps and then to 100 K, and relaxed it. r²SCAN at 500 eV (PAW, Γ point, dipole correction) then relaxed it for up to 12 steps, towards 0.12 eV/Å. Atoms tagged 0 stayed where the potentials put them, and those tagged 2 moved as one body. The undoped stacks' and crystalline oxides' values were calculated beforehand in the DFT code, with the same PAW files. A threshold shift is the vacuum step of a blank, which is the same stack with a layer of HfO₂, less this stack's. In trials with P alone, no chain of bonds joined the silica to the hafnia in 3 of 16 cells. The shift of such a cell is that of two separate faces with the oxide between them, and not of a bonded gate stack.", "check_against_measurements": "This method missed its check: for six elements, differences between mean shifts were 0.32 V off, where 0.25 was allowed and predicting no change gives 0.44. That supports a large change's direction, and not its size. The other quantities are unchecked. No measured shift was compared for P. No measured shift was compared for Zr.", "limits": "There is no silicon channel, gate metal or fixed charge, and the layer was put at the interface by hand. The potentials have no explicit long-range electrostatics. PET-MAD's energies favour large dipoles more than r²SCAN's do, so it probably exaggerates differences between layers. The slab's free faces can set its gap. The melt's height is fixed by an assumed volume for each oxide, which the added thickness mostly repeats.", "note": "This is one small glass. Its step scatters from glass to glass by 0.6 to 1.2 V, depending on the layer, so only the mean of many is a prediction. A state's shares are as the DFT code divides it among the atoms, and another division would give other shares.", "zero_of_the_shifts": "The blank only adds HfO₂ to HfO₂, which should shift nothing, yet its vacuum step lies 0.26 ± 0.05 V from that of the stack with no layer, for an unknown cause. So the zero of these shifts is unsure by about that much, and those from the blank were mostly more negative than the measured ones. This layer's mean shift is negative from the blank and positive from the stack with no layer, so the calculation doesn't show which way it moves a threshold.", "threshold_shift_of_all_cells_V": {"mean": -0.114, "standard_error": 0.075, "cells": 125, "mean_from_the_stack_with_no_layer": 0.138}, "r2SCAN": {"vacuum_step_hafnia_less_silica_eV": -1.731, "slab_gap_eV": 4.388, "highest_filled_state_shares": {"Si": 0.01, "O": 0.96, "Hf": 0.01, "Zr": 0.01, "P": 0.0}, "lowest_empty_state_shares": {"Si": 0.0, "O": 0.4, "Hf": 0.6, "Zr": 0.0, "P": 0.0}, "threshold_shift_V": 0.203, "largest_force_left_eV_per_angstrom": 0.063, "dopants": {"P": {"effective_coordination_number": 3.97, "oxygen_bond_angstrom": 1.539, "share_of_its_oxygens_on_Si": 0.12, "share_of_its_oxygens_on_Hf": 0.5}, "Zr": {"effective_coordination_number": 5.13, "oxygen_bond_angstrom": 2.078, "share_of_its_oxygens_on_Si": 0.21, "share_of_its_oxygens_on_Hf": 0.58}}, "Si_O_Si_bridges": 45, "oxygens_on_one_Si": 6, "O_O_bonds": 0}, "structure_from_the_learned_potentials": {"cell_angstrom": [10.5, 10.5, 30.0], "elements": "Si O O O O O O O O O Si O Si O O Si Si Si O O O O Si O O O O O Si O O Si O O O Si Si O O O O O O O O Si O Si O O Si Si Si O Si Si Si Si O O Si O O Si O O O Si O O Si O O O Hf Hf Hf O O Hf Hf O O O O Hf O O O Hf O O Hf O O O Hf O O Hf Hf Hf O Hf O O O O Hf O Hf O O O Hf Hf O O O O Hf O Hf O Hf O O O O Hf O O O O O O O Hf O O O O Hf Hf Zr O O Zr O O O P O Zr Zr O O O O O P O O Zr O O O Zr O", "tags": "1011111110001011000010010010010011111100010010001011111110001100110001112112111111112222111212121212212112212222211121222121221212221121112112221111111111111111111111111", "positions_angstrom": [[6.629, 4.38, 11.85], [1.604, 3.578, 8.87], [9.007, 1.608, 9.898], [10.167, 3.568, 10.916], [7.595, 5.591, 12.275], [8.126, 9.75, 10.15], [7.224, 0.188, 12.614], [5.824, 4.682, 10.481], [5.628, 9.484, 10.861], [5.848, 6.997, 9.233], [1.526, 3.075, 7.337], [8.261, 9.441, 5.606], [9.031, 2.473, 11.258], [1.726, 1.472, 7.272], [9.853, 6.878, 12.139], [0.512, 7.999, 12.016], [8.939, 3.014, 6.252], [4.393, 4.19, 7.279], [9.164, 0.213, 7.729], [5.529, 4.785, 6.221], [6.952, 9.513, 16.92], [5.599, 0.946, 6.435], [9.341, 0.075, 6.112], [7.638, 1.857, 14.829], [7.541, 5.536, 7.79], [2.897, 3.779, 6.674], [5.553, 4.228, 13.056], [0.413, 10.182, 5.85], [8.28, 0.438, 9.05], [1.928, 7.285, 12.387], [4.138, 5.215, 8.512], [7.196, 8.347, 6.238], [1.554, 5.272, 10.721], [7.529, 8.154, 12.089], [1.419, 0.406, 10.472], [8.257, 0.949, 13.64], [1.602, 9.457, 9.738], [3.022, 4.94, 12.8], [1.435, 9.415, 8.09], [3.192, 10.084, 6.201], [8.231, 4.339, 5.549], [2.789, 0.578, 12.92], [5.116, 2.912, 7.975], [6.744, 0.899, 8.764], [8.364, 6.723, 9.991], [7.1, 5.345, 6.231], [7.702, 2.66, 7.276], [7.386, 6.855, 8.734], [3.102, 8.997, 10.179], [7.171, 6.848, 5.551], [1.213, 3.721, 10.444], [4.906, 5.815, 9.785], [2.553, 1.159, 11.425], [7.556, 3.102, 11.552], [4.368, 10.012, 10.028], [8.344, 6.843, 11.612], [7.129, 9.569, 11.437], [1.708, 10.411, 6.833], [7.702, 8.119, 7.768], [9.097, 1.572, 5.46], [4.268, 4.858, 13.795], [4.397, 6.318, 14.496], [4.488, 10.1, 8.43], [6.295, 1.896, 7.573], [0.553, 8.456, 10.446], [3.957, 0.972, 10.602], [5.653, 8.899, 6.256], [4.717, 10.113, 6.821], [10.487, 3.394, 6.763], [2.116, 2.718, 11.345], [2.595, 6.008, 11.681], [3.914, 6.442, 10.867], [4.66, 5.991, 24.539], [0.872, 0.734, 18.909], [5.093, 6.055, 18.916], [6.099, 9.494, 23.013], [2.371, 4.06, 20.365], [3.961, 6.982, 17.449], [8.861, 7.75, 18.86], [7.478, 0.68, 20.389], [2.359, 7.87, 20.412], [0.934, 7.78, 19.004], [5.978, 3.813, 15.786], [3.929, 4.384, 19.156], [2.219, 5.993, 24.488], [0.849, 2.493, 23.007], [9.911, 9.492, 24.539], [4.984, 0.744, 22.721], [4.117, 9.918, 16.589], [5.224, 2.646, 18.891], [6.409, 4.381, 18.724], [10.233, 7.743, 22.725], [5.075, 9.478, 18.194], [4.986, 7.742, 22.726], [7.305, 6.066, 16.85], [10.235, 4.244, 22.723], [10.164, 9.515, 19.106], [2.219, 2.493, 24.481], [9.41, 2.441, 16.996], [8.765, 4.241, 24.116], [6.102, 2.492, 23.018], [7.702, 4.294, 20.395], [9.911, 5.992, 24.539], [7.554, 7.805, 20.47], [3.56, 2.162, 20.068], [4.985, 4.241, 22.725], [2.26, 0.74, 22.526], [6.917, 2.228, 17.52], [0.85, 5.994, 23.013], [2.219, 9.496, 24.486], [3.513, 4.24, 24.113], [7.47, 2.495, 24.495], [7.513, 4.238, 22.532], [6.312, 2.573, 20.781], [10.324, 5.965, 19.254], [7.791, 4.041, 16.839], [7.512, 0.748, 22.532], [1.135, 2.453, 20.882], [7.512, 7.742, 22.531], [4.66, 9.492, 24.537], [3.513, 0.741, 24.111], [8.808, 2.488, 20.454], [6.099, 5.991, 23.015], [8.917, 4.372, 18.667], [3.514, 7.741, 24.115], [7.469, 9.496, 24.486], [5.782, 0.614, 19.072], [2.263, 4.244, 22.527], [1.074, 9.525, 20.91], [8.764, 7.742, 24.115], [9.913, 2.491, 24.536], [10.233, 0.742, 22.721], [6.365, 9.456, 20.948], [8.838, 9.515, 20.638], [4.66, 2.49, 24.54], [6.37, 5.989, 20.8], [9.759, 9.428, 16.999], [2.276, 0.692, 20.373], [7.47, 5.994, 24.488], [9.541, 7.367, 15.216], [1.276, 5.936, 20.82], [2.262, 7.742, 22.531], [0.85, 9.493, 23.011], [8.765, 0.742, 24.116], [8.134, 0.811, 16.614], [6.226, 7.831, 18.817], [2.287, 8.648, 15.081], [0.224, 9.427, 15.061], [9.344, 4.798, 15.447], [8.737, 0.592, 18.732], [3.693, 3.876, 14.999], [4.724, 2.93, 15.738], [8.919, 5.982, 20.69], [10.094, 2.472, 18.894], [8.131, 7.826, 16.977], [0.938, 4.177, 18.955], [8.94, 10.37, 14.696], [10.134, 6.306, 17.252], [1.181, 5.965, 15.368], [0.262, 9.157, 13.086], [10.185, 6.024, 15.74], [3.872, 6.698, 20.286], [1.345, 0.541, 15.429], [2.998, 6.94, 15.724], [4.703, 1.628, 14.952], [9.345, 1.65, 12.635], [3.417, 9.534, 19.621], [3.151, 0.162, 14.901], [4.168, 2.632, 17.133]]}, "structure_after_r2SCAN": {"cell_angstrom": [10.5, 10.5, 30.0], "elements": "Si O O O O O O O O O Si O Si O O Si Si Si O O O O Si O O O O O Si O O Si O O O Si Si O O O O O O O O Si O Si O O Si Si Si O Si Si Si Si O O Si O O Si O O O Si O O Si O O O Hf Hf Hf O O Hf Hf O O O O Hf O O O Hf O O Hf O O O Hf O O Hf Hf Hf O Hf O O O O Hf O Hf O O O Hf Hf O O O O Hf O Hf O Hf O O O O Hf O O O O O O O Hf O O O O Hf Hf Zr O O Zr O O O P O Zr Zr O O O O O P O O Zr O O O Zr O", "tags": "1011111110001011000010010010010011111100010010001011111110001100110001112112111111112222111212121212212112212222211121222121221212221121112112221111111111111111111111111", "positions_angstrom": [[6.646, 4.356, 11.792], [1.604, 3.578, 8.87], [9.028, 1.611, 9.866], [10.145, 3.626, 10.864], [7.583, 5.579, 12.257], [8.136, 9.74, 10.136], [7.282, 0.205, 12.573], [5.862, 4.667, 10.419], [5.631, 9.504, 10.878], [5.848, 6.997, 9.233], [1.526, 3.075, 7.337], [8.261, 9.441, 5.606], [9.054, 2.493, 11.206], [1.726, 1.472, 7.272], [9.862, 6.846, 12.111], [0.523, 7.96, 11.951], [8.939, 3.014, 6.252], [4.393, 4.19, 7.279], [9.164, 0.213, 7.729], [5.529, 4.785, 6.221], [7.08, 9.449, 16.764], [5.599, 0.946, 6.435], [9.341, 0.075, 6.112], [7.736, 1.897, 14.756], [7.541, 5.536, 7.79], [2.897, 3.779, 6.674], [5.546, 4.151, 12.962], [0.413, 10.182, 5.85], [8.28, 0.438, 9.05], [1.94, 7.268, 12.363], [4.138, 5.215, 8.512], [7.196, 8.347, 6.238], [1.563, 5.284, 10.685], [7.542, 8.152, 12.086], [1.403, 0.39, 10.428], [8.332, 0.98, 13.561], [1.613, 9.435, 9.72], [3.007, 4.899, 12.758], [1.435, 9.415, 8.09], [3.192, 10.084, 6.201], [8.231, 4.339, 5.549], [2.77, 0.554, 12.849], [5.116, 2.912, 7.975], [6.744, 0.899, 8.764], [8.366, 6.723, 9.987], [7.1, 5.345, 6.231], [7.702, 2.66, 7.276], [7.386, 6.855, 8.734], [3.113, 9.0, 10.191], [7.171, 6.848, 5.551], [1.2, 3.738, 10.425], [4.92, 5.806, 9.772], [2.527, 1.159, 11.368], [7.572, 3.08, 11.517], [4.374, 10.02, 10.026], [8.345, 6.831, 11.605], [7.146, 9.566, 11.421], [1.708, 10.411, 6.833], [7.702, 8.119, 7.768], [9.097, 1.572, 5.46], [4.29, 4.82, 13.7], [4.477, 6.298, 14.346], [4.488, 10.1, 8.43], [6.295, 1.896, 7.573], [0.574, 8.396, 10.384], [3.942, 0.987, 10.565], [5.653, 8.899, 6.256], [4.717, 10.113, 6.821], [10.487, 3.394, 6.763], [2.067, 2.711, 11.329], [2.606, 5.994, 11.654], [3.948, 6.421, 10.88], [4.755, 5.916, 24.306], [0.996, 0.651, 18.676], [5.192, 5.978, 18.728], [6.194, 9.419, 22.779], [2.471, 3.981, 20.134], [4.044, 6.935, 17.275], [8.98, 7.67, 18.652], [7.577, 0.61, 20.165], [2.463, 7.793, 20.183], [1.055, 7.7, 18.763], [6.033, 3.762, 15.676], [4.04, 4.308, 18.944], [2.314, 5.918, 24.255], [0.944, 2.418, 22.774], [10.006, 9.418, 24.306], [5.079, 0.669, 22.488], [4.256, 9.856, 16.406], [5.341, 2.582, 18.69], [6.518, 4.327, 18.519], [10.328, 7.668, 22.491], [5.196, 9.394, 18.009], [5.08, 7.667, 22.492], [7.454, 5.973, 16.632], [10.33, 4.169, 22.49], [10.278, 9.432, 18.909], [2.314, 2.418, 24.247], [9.546, 2.36, 16.809], [8.86, 4.166, 23.883], [6.197, 2.418, 22.784], [7.813, 4.224, 20.166], [10.006, 5.917, 24.306], [7.656, 7.728, 20.24], [3.655, 2.096, 19.86], [5.079, 4.167, 22.492], [2.355, 0.666, 22.292], [7.05, 2.173, 17.387], [0.945, 5.919, 22.78], [2.314, 9.422, 24.252], [3.607, 4.166, 23.88], [7.564, 2.421, 24.262], [7.607, 4.163, 22.299], [6.412, 2.502, 20.566], [10.426, 5.89, 19.026], [7.916, 3.943, 16.605], [7.607, 0.673, 22.299], [1.221, 2.381, 20.644], [7.606, 7.668, 22.298], [4.754, 9.417, 24.303], [3.608, 0.666, 23.877], [8.908, 2.424, 20.236], [6.194, 5.917, 22.782], [9.038, 4.299, 18.447], [3.608, 7.666, 23.881], [7.564, 9.421, 24.252], [5.88, 0.543, 18.87], [2.357, 4.169, 22.293], [1.168, 9.448, 20.676], [8.859, 7.667, 23.882], [10.008, 2.416, 24.303], [10.328, 0.667, 22.488], [6.455, 9.376, 20.709], [8.938, 9.434, 20.431], [4.755, 2.415, 24.306], [6.465, 5.917, 20.582], [9.865, 9.348, 16.82], [2.387, 0.616, 20.138], [7.564, 5.919, 24.254], [9.644, 7.307, 15.006], [1.367, 5.864, 20.593], [2.357, 7.667, 22.297], [0.944, 9.418, 22.778], [8.86, 0.667, 23.882], [8.247, 0.73, 16.482], [6.345, 7.732, 18.59], [2.348, 8.642, 14.944], [0.32, 9.421, 14.924], [9.479, 4.724, 15.226], [8.871, 0.521, 18.548], [3.742, 3.866, 14.936], [4.79, 2.879, 15.586], [9.025, 5.906, 20.471], [10.224, 2.403, 18.692], [8.238, 7.738, 16.758], [1.068, 4.112, 18.716], [9.02, 10.384, 14.591], [10.242, 6.246, 17.03], [1.293, 5.918, 15.156], [0.283, 9.174, 12.957], [10.294, 5.965, 15.52], [3.971, 6.618, 20.094], [1.43, 0.52, 15.361], [3.07, 6.927, 15.559], [4.78, 1.63, 14.721], [9.422, 1.673, 12.567], [3.515, 9.464, 19.405], [3.224, 0.161, 14.79], [4.241, 2.484, 16.96]]}, "run_times": ["melt and quench of 2 cells with the learned potential PET-MAD, 64 runs (169 atoms): 2,249 to 5,240 s each on 4 vCPUs (AMD EPYC, Intel Xeon).", "r²SCAN relaxation, 126 runs (169 atoms): 118 to 813 s each on 16 vCPUs (AMD EPYC, Intel Xeon).", "HSE06 single point, 3 runs (169 atoms): 500 to 731 s each on 16 vCPUs (AMD EPYC)."]}